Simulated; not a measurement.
{"formula": "La2YCBi", "space_group": "P4/mmm", "property": "plasma frequency and Fermi velocity", "method": {"name": "r²SCAN+rVV10", "program": "The DFT code and BoltzTraP2 26.3.1", "known_error": "In our tests on 28 metals, its plasma frequencies missed the measured ones by 13% in the median and were mostly too high, most of all in the magnets Fe and FeSn, at 1.7 and 2.6 times the measured."}, "notes": ["BoltzTraP2 interpolated the bands from 150 irreducible k-points. The sums over the Fermi surface are at 300 K, without spin–orbit coupling. The plasma frequency is Drude's, unscreened. All electrons are taken to have one mean free path λ, which isn't calculated. Correlations that make electrons heavier are left out."], "structure": {"cell": {"a": 5.219, "c": 4.909}, "sites": [["La", "2e", 0, 0.5, 0.5], ["Y", "1a", 0, 0, 0], ["C", "1b", 0, 0, 0.5], ["Bi", "1c", 0.5, 0.5, 0]], "relaxed_in": "r²SCAN+rVV10", "starting_structure": "a calculated one from the Alexandria database"}, "values": {"plasma_frequency_eV": 4.2, "rms_fermi_velocity_1e5_m_per_s": 5.28, "resistivity_times_mean_free_path_1e-16_ohm_m2": 15.0, "lowest_plasma_frequency_eV": 4.11, "highest_plasma_frequency_eV": 4.37, "resistivity_times_mean_free_path_along_best_axis_1e-16_ohm_m2": 13.2, "resistivity_times_mean_free_path_along_worst_axis_1e-16_ohm_m2": 16.1}, "ground_state": {"method": "r²SCAN+rVV10", "program": "dft", "energy_above_hull_meV_per_atom": 99, "magnetic_order": "none"}, "notes_on_the_results": {"notes": ["The plasma frequency is 4.11 eV in the ab plane and 4.37 along c, with a root mean square of 4.20. On their own k-mesh, these sums have 0.65 states per eV and atom at the Fermi level.", "The resistivity times λ is 16.1 × 10⁻¹⁶ Ω m² in the ab plane and 13.2 along c, with a harmonic mean of 15.0."]}, "run_times": {"this_property": ["r²SCAN+rVV10 single point with band energies, 2 runs (5 atoms, 320 k-points): 10 s (bands at 70 k-points) and 11 s (bands at 150 k-points) on 4 vCPUs (AMD EPYC).", "r²SCAN+rVV10 single point with band energies (5 atoms, 320 k-points, bands at 320 k-points): 6 s on 16 vCPUs (AMD EPYC).", "BoltzTraP2, band interpolation and Boltzmann transport, 2 runs (5 atoms, 6 bands): 4 s (150 irreducible k-points) and 5 s (70 irreducible k-points) on 4 vCPUs (AMD EPYC).", "Together these used 3.6 vCPU-minutes."]}}